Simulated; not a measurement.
{"fragment": "SiH2I", "formula": "SiH2I", "covered_by": "Br*, 8 in the cell, or 6.5 a nm²", "face": "tetragonal MoSi₂(112)", "about": "Part of a network of reactions for the thermal atomic layer deposition of MoSi2 on itself. The slab was cut from the crystal at rev-vdW-DF2's lattice (a = 3.215, c = 7.867 Å), and is 8.3 Å thick, with its lowest 57% of atoms held and Si outermost. In rev-vdW-DF2 it had the lowest surface energy of 19 endings of 9 low-index faces that aren't polar, each in its smallest cell, at chemical potentials midway between those of the film's equilibria with its two neighbouring solids. In rev-vdW-DF2's tests of this slab with Cl, CO and an adatom, a finer k-mesh than the energies' moved an energy of adsorption by up to 0.02 eV (1.8%), a wider cell (where the site was the same) by 0.03 eV (2.3%), and more held layers by 0.09 eV (7.4%), where the percentages are of those energies' mean size. Its outer atoms shift off their symmetric places, in patterns that lie within 0.02 eV a cell of one another. The film is taken to be this form of the crystal, though it may grow in another, or be amorphous.", "method": "Plane-wave PAW DFT in our DFT code. rev-vdW-DF2 made the structures and vibrations, from starts that learned potentials proposed, and r²SCAN+rVV10, optB88-vdW and RPBE are single points on those structures. optB88-vdW is close kin to rev-vdW-DF2, so their agreement shows little. RPBE has no dispersion, so it binds large fragments too weakly, to the slab and to each other. A star marks what is adsorbed. Energies are electronic, with no zero-point energy unless they say so. PET-MAD ran with D3 dispersion. The slab is Mo24Si60, with its lowest 48 atoms held, in a cell of 1.24 nm² by 25 Å, with a dipole correction. Its k-mesh is 2×2 shifted for structures and 3×3 for energies, which are extrapolated from a Gaussian smearing of 0.2 eV. Each energy had a search for lower electronic states. rev-vdW-DF2's also tested for a magnet, and the other methods have spin only where it found one. In a bond or a structure the slab's atoms are marked (s) and the layer's (l), and z is from the slab's highest atom under the layer alone. Atoms count as bonded within 1.22 times the sum of their covalent radii plus 0.1 Å, and hollows of different stacking aren't told apart. Wavenumbers are with the slab held still, so by the reduced mass the stretch of a bond to one of its atoms is too low, by up to about half where that atom is much the lighter. The layer is held still too, so the stretch of a heavy atom's bond to one of its light atoms can be several times too low. The layer's copies are spectators, and whatever the equation names is added to them. Every structure has that same count, which stay whole on the slab but are arranged anew, and its energy is taken against the layer alone, as its own search arranged it, which needn't be the lowest way. What is added can squeeze the spectators into the rest of a small cell, which can cost more than on a wide face at this coverage. Only a metal atom that is added, bare or in a complex, may bond to spectators, and not if one of its ligands is their like. Any other bond to one counts as another species, and so as another step. Whether such a layer would form, or last at a process's temperature, isn't tested here.", "the_layer_alone_in_rev-vdW-DF2": {"copies_by_their_bonds": {"Br to 1 Si": 6, "Br to 1 Mo and 1 Si": 2}, "it_rebuilds_the_face": "It moves atoms of the slab by up to about 0.9 Å."}, "known_errors": ["Against 9 binding energies of H, O and small molecules on Ru, Rh and Ir, derived from measurements, the mean absolute error was 0.33 eV (29% of the mean size) in rev-vdW-DF2, 0.49 (43%) in r²SCAN+rVV10, 0.33 (29%) in optB88-vdW and 0.29 (25%) in RPBE. In rev-vdW-DF2, all of them were too strong. RPBE's error is mostly that of NH₃ and two alkanes, which it binds too weakly or not at all. In rev-vdW-DF2, 7 differences between them of over 0.2 eV (0.61 on average) were 25% off, and 100% had the right sign. So rev-vdW-DF2 missed our pass mark (0.2 eV and 25%, with differences under 50% off and 85% right in sign). Trends between faces are barely tested. No measured case had a halogen, a precursor or a large ligand, or was on Mo or a compound.", "That check is of clean faces. Among spectators only two values were checked, water's binding among O on Ru and CO's barrier to burning among O on Rh (with 0.44 of a layer, against the measured 0.5), and the mean absolute error was 0.18 eV (20% of the mean size) in rev-vdW-DF2, 0.33 (37%) in r²SCAN+rVV10, 0.18 (21%) in optB88-vdW and 0.27 (30%) in RPBE. These are too few for a pass.", "A lower arrangement may exist. A fragment that is no step's reactant has seldom had such a start.", "Of 161 random states and tops on covered faces, a search twice as long from another seed found one lower by over 0.1 eV for 29 (18%), by 1.12 eV at most, and only a higher one for 25. It found one for 1 of the 2 that had none.", "In 14 random cases with no spin in the narrower cells, VASP's r²SCAN+rVV10 gave the saddles' heights over their two ends within 0.008 eV of this program's on average (1.0% of their mean size), and 0.04 eV at worst."], "search": "The learned potential PET-MAD relaxed 124 starts, and then 64 changes to the lowest. Some were set aside, as it bonded to a spectator (23 starts); a spectator rose out of contact with the slab (7 starts); it broke up (4 starts); one of the slab's atoms left its site (1 start). Another learned potential relaxed the lowest again. DFT relaxed 5 of the proposed structures.", "reaction": "SiH4(g) + HI(g) → SiH2I* + 1.5 H2(g)", "its_energy_eV": {"covered": {"rev-vdW-DF2": -0.69, "r²SCAN+rVV10": -0.75, "optB88-vdW": -0.78, "RPBE": 0.47, "range": "1.25 eV, 186% of their mean size (0.09 eV without RPBE)", "signs": "differ, but only by RPBE's"}, "clean": {"rev-vdW-DF2": -1.71, "r²SCAN+rVV10": -1.82, "optB88-vdW": -1.77, "RPBE": -1.13}}, "rise_from_the_clean_face_eV": {"rev-vdW-DF2": 1.03, "r²SCAN+rVV10": 1.07, "optB88-vdW": 0.99, "RPBE": 1.6, "range": "0.61 eV, 52% of their mean size (0.08 eV without RPBE)", "signs": "agree"}, "in_rev-vdW-DF2": {"bonded": "Si to 1 Si", "bonded_on_the_clean_face": "Si to 1 Si", "bonds_to_the_slab_Å": {"Si1–Si(s)": [2.41]}, "own_bonds_Å": {"Si1–H2": 1.49, "Si1–H3": 1.48, "Si1–I4": 2.48}, "bader_charge_e": 0.1, "bader_charges_e": {"Si1": 1.82, "H2": -0.62, "H3": -0.61, "I4": -0.48}, "work_function_eV": {"the_layer_alone": 5.46, "with_it": 5.25}, "wavenumbers_cm-1": "20 41 62 150 239 346 409 606 691 860 2164 2222", "to_the_nearest_spectators_Å": ["H3–Br(l) 2.80", "H2–Br(l) 3.60", "I4–Br(l) 3.61"], "structure_Å": "Si1 0.00 0.00 2.66; H2 1.40 -0.44 2.93; H3 -0.24 1.36 3.21; I4 -1.53 -1.46 3.95; Si(s) -0.48 0.07 0.30; Br(l) -1.84 3.43 2.23; Br(l) 4.88 0.08 2.20; Br(l) -0.76 -3.54 1.11"}, "notes_on_the_results": {"doubts": ["SiH2I*, with the layer, moves an atom of the slab by about 1.22 Å, so it doesn't simply lie on the face as that was cut."]}, "run_times": ["a search for a fragment's layers with the learned potential PET-MAD (102 atoms): 2,178 s on 16 vCPUs (AMD EPYC).", "anneals by molecular dynamics, and relaxations with a learned potential, and not DFT (92 atoms): 84 s on one shared H100.", "relaxations with a learned potential, and not DFT, 2 runs (92 to 96 atoms): 1 to 2 s each on one shared H100.", "rev-vdW-DF2 relaxation of a slab in our DFT code, 10 runs (92 to 96 atoms): 55 to 189 s each on 16 vCPUs (AMD EPYC, Intel Xeon).", "rev-vdW-DF2 single point on a slab in our DFT code, with a search for lower electronic states, 3 runs (92 to 96 atoms): 25 to 230 s each on 16 vCPUs (AMD EPYC).", "a search for a fragment's poses with the learned potential PET-MAD (88 atoms): 178 s on 16 vCPUs (AMD EPYC).", "a search for a fragment's poses among spectators with the learned potential PET-MAD (96 atoms): 515 s on 16 vCPUs (AMD EPYC).", "r²SCAN+rVV10 single point on a slab in our DFT code, with a search for lower electronic states, 2 runs (92 to 96 atoms): 128 to 137 s each on 16 vCPUs (AMD EPYC, Intel Xeon).", "optB88-vdW single point on a slab in our DFT code, with a search for lower electronic states, 2 runs (92 to 96 atoms): 33 to 49 s each on 16 vCPUs (AMD EPYC).", "RPBE single point on a slab in our DFT code, with a search for lower electronic states, 2 runs (92 to 96 atoms): 35 to 37 s each on 16 vCPUs (AMD EPYC).", "rev-vdW-DF2 force constants of an adsorbate by finite differences in our DFT code (96 atoms): 872 s on 16 vCPUs (Intel Xeon)."]}